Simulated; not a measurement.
{"formula": "La8Cu7O19", "space_group": "C2/c", "property": "magnetic ground state among collinear orders", "method": {"name": "r²SCAN+U (U = 3 eV on Cu)", "program": "dft", "known_error": "It can choose the wrong order, or give one to a crystal that really has none, and on three antiferromagnets of divalent Cu in our tests, r²SCAN with a U made the strongest coupling 1.3 to 1.9 times the measured one. Its competing phases and elements may have used one too. Put on one zero, their energies agreed within 0.13 meV per atom in nine of ten, but about one magnetic run in fifty ended in another state."}, "notes": ["The moments are spins alone, and a site's is that within a sphere whose radius is about 0.4 of its atom's shortest bond.", "A label such as Cu1 counts that element's sites, in the structure's order.", "In our tests on ten oxides and oxychlorides of divalent Cu, the gap in r²SCAN with a U missed measured ones by 0.4 eV on average, and was from 1.0 too narrow to 0.4 too wide."], "caution": "Some of these results are doubtful; see the notes after them.", "structure": {"cell": {"a": 13.82, "b": 3.766, "c": 34.613, "beta": 99.38}, "sites": [["La", "8f", 0.0523, 0.0066, 0.4229], ["La", "8f", 0.0635, 0.0269, 0.6824], ["La", "8f", 0.1819, 0.0206, 0.7884], ["La", "8f", 0.1994, 0.4581, 0.1067], ["Cu", "4e", 0, 0.4765, 0.25], ["Cu", "8f", 0.0873, 0.3773, 0.5228], ["Cu", "8f", 0.1202, 0.48, 0.358], ["Cu", "8f", 0.2344, 0.4948, 0.9692], ["O", "4e", 0, 0.9763, 0.25], ["O", "8f", 0.0455, 0.4482, 0.1281], ["O", "8f", 0.0487, 0.4732, 0.9697], ["O", "8f", 0.0621, 0.4786, 0.3036], ["O", "8f", 0.1129, 0.0622, 0.5678], ["O", "8f", 0.1203, 0.0207, 0.8579], ["O", "8f", 0.1623, 0.4656, 0.2305], ["O", "8f", 0.1785, 0.4934, 0.4138], ["O", "8f", 0.2212, 0.037, 0.6642], ["O", "8f", 0.236, 0.4939, 0.5274]], "relaxed_in": "r²SCAN+U (U = 3 eV on Cu)", "starting_structure": "a calculated one from the Materials Project"}, "values": {"magnetic_order": "antiferromagnetic", "kind_of_order_is_decided_in_this_method": true, "net_moment_μB_per_formula_unit": 0.0, "site_moments_μB": {"Cu1": [0.59, -0.59], "Cu2": [0.63, -0.63], "Cu3": [0.59, -0.59], "Cu4": [0.63, -0.63], "O3": [0.18, -0.18, 0.05, -0.05], "O5": [0.06, -0.06]}, "list_of_orders": [{"order": "the ground state's order (spins opposed in none of the Cu4–Cu4 pairs at 2.79 Å, half of the Cu2–Cu2 pairs at 2.81 Å, none of the Cu2–Cu4 pairs at 2.84 Å, all of the Cu1–Cu1 pairs at 3.76 Å, all of the Cu3–Cu3 pairs at 3.76 Å, all of the Cu4–Cu4 pairs at 3.76 Å and all of the Cu1–Cu3 pairs at 3.83 Å)", "energy_meV_per_magnetic_atom": -94}, {"order": "spins opposed in all of the Cu4–Cu4 pairs at 2.79 Å, half of the Cu2–Cu2 pairs at 2.81 Å, all of the Cu2–Cu4 pairs at 2.84 Å, all of the Cu1–Cu1 pairs at 3.76 Å, all of the Cu3–Cu3 pairs at 3.76 Å, all of the Cu4–Cu4 pairs at 3.76 Å and all of the Cu1–Cu3 pairs at 3.83 Å", "energy_meV_per_magnetic_atom": -60}, {"order": "spins opposed in none of the Cu4–Cu4 pairs at 2.79 Å, none of the Cu2–Cu2 pairs at 2.81 Å, all of the Cu2–Cu4 pairs at 2.84 Å, none of the Cu1–Cu1 pairs at 3.76 Å, none of the Cu3–Cu3 pairs at 3.76 Å, none of the Cu4–Cu4 pairs at 3.76 Å and all of the Cu1–Cu3 pairs at 3.83 Å", "energy_meV_per_magnetic_atom": -47}, {"order": "parallel spins", "energy_meV_per_magnetic_atom": 0}]}, "ground_state": {"method": "r²SCAN+U", "program": "dft", "energy_above_hull_meV_per_atom": 27}, "notes_on_the_results": {"notes": ["By their coarse meshes of k-points, the list's energies can be several meV off.", "Spins are parallel out to 2.80 Å, and opposed in half of the Cu2–Cu2 pairs at 2.82 Å and in none of the Cu2–Cu4 pairs at 2.83 Å. The pairs that O bridges at over 140° are Cu–O–Cu at 3.77 to 3.92 Å (156 to 180°), all opposed.", "This is the lowest state found from 69 collinear starts. The list's distances and energies, per Cu, are from rougher runs with fewer k-points, on the structure relaxed from parallel spins. With the two compared states relaxed and with the full k-points, this state lies 97 meV per Cu below parallel spins. The list leaves out further states, from −47 up. In the list, the state at 0 is a metal.", "The electrons with a U may settle in several states, and this is the lowest that a search found in this cell."]}}